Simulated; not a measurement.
{"formula": "ScZrFeRu", "space_group": "F-43m", "property": "a calculation that gave no result", "of": {"calculation": "magnetocrystalline anisotropy", "settings": {"functional": "r2SCAN", "self-consistent": false}}, "method": {"name": "magnetocrystalline anisotropy, for the crystal as relaxed in r²SCAN", "program": "dft"}, "notes": ["The remaining notes are on the crystal's structure and ground state.", "r²SCAN puts the magnetic metals Cr, Fe and Co too low in energy beside many of their compounds, so one that has been made can seem unstable, most of all where that element is among its competing phases."], "caution": "The crystal's structure or ground state is in some doubt; see the notes after the results.", "structure": {"cell": {"a": 6.359}, "sites": [["Sc", "4a", 0, 0, 0], ["Zr", "4b", 0.5, 0.5, 0.5], ["Fe", "4c", 0.25, 0.25, 0.25], ["Ru", "4d", 0.75, 0.75, 0.75]], "relaxed_in": "r²SCAN", "starting_structure": "a calculated one from the Alexandria database"}, "ground_state": {"method": "r²SCAN", "program": "dft", "energy_above_hull_meV_per_atom": 158, "magnetic_order": "ferromagnetic", "kind_of_order_is_decided_in_this_method": false}, "notes_on_the_results": {"notes": ["No orbital moments are given, since in r²SCAN the moments shrink to 0.08 μB or less, from 0.12 in the ground state. By its cubic symmetry the crystal has no anisotropy of second order.", "The remaining notes are on the crystal's structure and ground state.", "The magnetic order is undecided, since the lowest states are too close to rank with confidence. DFT often gives a metal weak moments that the real one lacks, so this one's may not be real."]}, "run_times": {"this_calculation": ["r²SCAN single point with force-theorem magnetic anisotropy (4 atoms, 9×9×9 k-mesh, spin-polarised): 62 s on 4 vCPUs (Intel Xeon)."]}}